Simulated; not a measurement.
{"formula": "Ba4GaO", "space_group": "P2_1/m", "property": "Bader charges", "method": {"name": "r²SCAN, with Bader's analysis of the density", "program": "our DFT code", "known_error": "In our tests on over 100 crystals, our DFT code's and VASP's mean charges of an element differed by 0.01 e in the median, and by about 0.3 e at most, in perchlorates, where our DFT code's match a calculation with all the electrons."}, "notes": ["Sites are numbered by element in the order of the structure's list, and are given only where an element's atoms differ by 0.05 e or more.", "A Bader charge is not an oxidation state: in a salt it's usually smaller, and in an alloy it also counts how the atoms share the space.", "Our own script averages the atoms' charges, and gives any maximum of the density on a bond between two like atoms of a non-metal or metalloid to those atoms.", "Electrons between the atoms, as in an electride, count as an atom's unless the density has a maximum there.", "The remaining notes are on the crystal's structure and ground state.", "r²SCAN can give a metal moments that are too large, or that the real one lacks, and can choose the wrong order."], "caution": "The crystal's structure or ground state is in some doubt; see the notes after the results.", "structure": {"cell": {"a": 5.832, "b": 10.842, "c": 7.731, "beta": 91.03}, "sites": [["Ba", "2e", 0.242, 0.25, 0.2911], ["Ba", "2e", 0.7561, 0.25, 0.6127], ["Ba", "4f", 0.2535, 0.0644, 0.814], ["Ga", "2e", 0.7414, 0.25, 0.0334], ["O", "2e", 0.2069, 0.25, 0.6144]], "relaxed_in": "r²SCAN", "starting_structure": "a calculated one from the Alexandria database"}, "values": {"mean_charges_e": {"Ba": 0.91, "Ga": -2.15, "O": -1.49}, "charges_of_unlike_sites_e": {"Ba1": 1.0, "Ba2": 0.71, "Ba3": 0.97}, "mean_basin_volumes_Å3": {"Ba": 41.6, "Ga": 59.3, "O": 18.6}}, "ground_state": {"method": "r²SCAN", "program": "our DFT code", "energy_above_hull_meV_per_atom": 38, "magnetic_order": "ferromagnetic", "kind_of_order_is_decided_in_this_method": false}, "notes_on_the_results": {"notes": ["The remaining notes are on the crystal's structure and ground state.", "The crystal's relaxation moved far from the starting structure.", "The magnetic order is undecided, since no order with opposed spins was tried."]}, "run_times": {"this_property": ["Our DFT code, r²SCAN single point with Bader charges (12 atoms, 216 k-points, spin-polarised): 14 min on 16 vCPUs (AMD EPYC)."]}}